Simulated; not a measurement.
{"material": "amorphous Si₀.₇Ba₀.₃O₁.₇ on GaN", "family": "amorphous insulators on GaN and silicon carbide", "design": {"channel": "GaN", "host": "Si", "guest": "Ba", "share": 0.3, "nitrogen": 0}, "what": "one periodic stack of amorphous Si₀.₇Ba₀.₃O₁.₇ and GaN(0001), with two interfaces", "formula": "Ba13Ga120H18N120O82Si30", "method": "Quenched from the melt with the learned potential PET-MAD, and partly relaxed in r²SCAN with the channel's inner planes held. The barriers use this stack's line-up, HSE06 edges for the channel, and dielectric-dependent PBE0 edges for the vibrating glass. The channel is two mirrored halves, whose backs are capped with hydrogen and face each other across a gap.", "check_against_measurements": {"summary": "Barriers for holes were compared with 18 photoemission values from three groups, mostly of simple oxides on GaN. A change of insulator within one group's values was 0.63 eV off, against 1.03 eV for predicting no change, but among the metal oxides alone it was hardly better than predicting no change. Barriers for electrons failed the same check (1.6 eV off, no better than no change), and oxynitrides, the interface's own dipole and the other properties are unchecked.", "properties": {"barrier for holes": {"bar": "missed, with an error in a change of 0.63 eV, where 0.5 was allowed and predicting no change gives 1.03", "least_change_taken_as_resolved": "0.65 eV"}}, "failed": {"barrier for electrons": "an error in a change of 1.63 eV, against a bar of 0.50 and 1.60 for predicting no change"}}, "known_limit": "Against 12 measured cases on GaN and SiC, ten of this method's conduction edges were within about 0.8 eV, as often high as low. MgO's was about 3 eV too low, and that of an oxide of Al and Ti 1.5 eV too high. So a change in the barrier for electrons between insulators was no better than predicting none.", "caveats": ["By our own rule, a cell is partly crystallised if its cations' strongest Bragg peak is over half a perfect crystal's. Glassy ones have 0.15 to 0.4 of it, and some lie between.", "The hybrid's gaps of these glasses can miss those of real films by about 2 eV either way. Silica's is 9.9 eV against a measured 8.9 (Afanas'ev and Stesmans, 2000), and MgO's barriers on GaN are 2.3 eV for holes and 0.1 for electrons, against a measured 1.2 and 2.8 (Supardan and colleagues, 2019)."], "against_photoemission": "This very pair wasn't compared. In the check's SiO₂ on GaN, the barrier for holes is within 0.1 eV of the median of 2 series of measurements (whose values span 1.2 eV). This design may miss by another amount.", "quench_ps": 13.8, "partly_crystallised": false, "strongest_bragg_peak_of_the_cations": 0.213, "barriers_ev": {"electrons": 3.021, "holes": 1.493}, "r2scan_gap_at_one_k_point_ev": 2.419, "largest_force_left_ev_angstrom": 0.099, "structure_from_learned_potential": {"lattice_angstrom": [[9.567, 5.524, 0.0], [-9.567, 5.524, 0.0], [0.0, 0.0, 49.367]], "sites_fractional": [["Ga", 0.9997, 0.4991, 0.5669], ["Ga", 0.1644, 0.8309, 0.5669], ["Ga", 0.9951, 0.0031, 0.5679], ["Ga", 0.1711, 0.3334, 0.5687], ["Ga", 0.335, 0.6702, 0.5685], ["Ga", 0.338, 0.1622, 0.5697], ["Ga", 0.5063, 0.5039, 0.5688], ["Ga", 0.6672, 0.8331, 0.5663], ["Ga", 0.4974, 0.0131, 0.5684], ["Ga", 0.6626, 0.3344, 0.5689], ["Ga", 0.8338, 0.6692, 0.5667], ["Ga", 0.8332, 0.1708, 0.5687], ["N", 0.1668, 0.6646, 0.5552], ["N", 0.3284, 0.9964, 0.5541], ["N", 0.1708, 0.1658, 0.5558], ["N", 0.3372, 0.5032, 0.5566], ["N", 0.4996, 0.8422, 0.5564], ["N", 0.498, 0.3335, 0.5554], ["N", 0.6674, 0.6681, 0.5535], ["N", 0.8293, 0.0036, 0.5548], ["N", 0.666, 0.1707, 0.5553], ["N", 0.8322, 0.4991, 0.5548], ["N", 0.9999, 0.8377, 0.5555], ["N", 0.0039, 0.3328, 0.5554], ["Ga", 0.1669, 0.6662, 0.5156], ["Ga", 0.3331, 0.0002, 0.5152], ["Ga", 0.168, 0.1666, 0.5162], ["Ga", 0.3341, 0.5001, 0.5164], ["Ga", 0.4998, 0.835, 0.5162], ["Ga", 0.4996, 0.3331, 0.516], ["Ga", 0.6664, 0.6661, 0.515], ["Ga", 0.8329, 0.0008, 0.5155], ["Ga", 0.6666, 0.1673, 0.5158], ["Ga", 0.8326, 0.4994, 0.5156], ["Ga", 0.9999, 0.8343, 0.5157], ["Ga", 0.0007, 0.3328, 0.5159], ["N", 0.0, 0.5, 0.5028], ["N", 0.1667, 0.8333, 0.5028], ["N", 0.0, 0.0, 0.5028], ["N", 0.1667, 0.3333, 0.5028], ["N", 0.3333, 0.6667, 0.5028], ["N", 0.3333, 0.1667, 0.5028], ["N", 0.5, 0.5, 0.5028], ["N", 0.6667, 0.8333, 0.5028], ["N", 0.5, 0.0, 0.5028], ["N", 0.6667, 0.3333, 0.5028], ["N", 0.8333, 0.6667, 0.5028], ["N", 0.8333, 0.1667, 0.5028], ["Ga", 0.0, 0.5, 0.4631], ["Ga", 0.1667, 0.8333, 0.4631], ["Ga", 0.0, 0.0, 0.4631], ["Ga", 0.1667, 0.3333, 0.4631], ["Ga", 0.3333, 0.6667, 0.4631], ["Ga", 0.3333, 0.1667, 0.4631], ["Ga", 0.5, 0.5, 0.4631], ["Ga", 0.6667, 0.8333, 0.4631], ["Ga", 0.5, 0.0, 0.4631], ["Ga", 0.6667, 0.3333, 0.4631], ["Ga", 0.8333, 0.6667, 0.4631], ["Ga", 0.8333, 0.1667, 0.4631], ["N", 0.1667, 0.6667, 0.4502], ["N", 0.3333, 1.0, 0.4502], ["N", 0.1667, 0.1667, 0.4502], ["N", 0.3333, 0.5, 0.4502], ["N", 0.5, 0.8333, 0.4502], ["N", 0.5, 0.3333, 0.4502], ["N", 0.6667, 0.6667, 0.4502], ["N", 0.8333, 1.0, 0.4502], ["N", 0.6667, 0.1667, 0.4502], ["N", 0.8333, 0.5, 0.4502], ["N", 0.0, 0.8333, 0.4502], ["N", 1.0, 0.3333, 0.4502], ["Ga", 0.1667, 0.6667, 0.4105], ["Ga", 0.3333, 1.0, 0.4105], ["Ga", 0.1667, 0.1667, 0.4105], ["Ga", 0.3333, 0.5, 0.4105], ["Ga", 0.5, 0.8333, 0.4105], ["Ga", 0.5, 0.3333, 0.4105], ["Ga", 0.6667, 0.6667, 0.4105], ["Ga", 0.8333, 1.0, 0.4105], ["Ga", 0.6667, 0.1667, 0.4105], ["Ga", 0.8333, 0.5, 0.4105], ["Ga", 0.0, 0.8333, 0.4105], ["Ga", 1.0, 0.3333, 0.4105], ["N", 0.0, 0.5, 0.3976], ["N", 0.1667, 0.8333, 0.3976], ["N", 0.0, 0.0, 0.3976], ["N", 0.1667, 0.3333, 0.3976], ["N", 0.3333, 0.6667, 0.3976], ["N", 0.3333, 0.1667, 0.3976], ["N", 0.5, 0.5, 0.3976], ["N", 0.6667, 0.8333, 0.3976], ["N", 0.5, 0.0, 0.3976], ["N", 0.6667, 0.3333, 0.3976], ["N", 0.8333, 0.6667, 0.3976], ["N", 0.8333, 0.1667, 0.3976], ["Ga", 0.0, 0.5, 0.3579], ["Ga", 0.1667, 0.8333, 0.3579], ["Ga", 0.0, 0.0, 0.3579], ["Ga", 0.1667, 0.3333, 0.3579], ["Ga", 0.3333, 0.6667, 0.3579], ["Ga", 0.3333, 0.1667, 0.3579], ["Ga", 0.5, 0.5, 0.3579], ["Ga", 0.6667, 0.8333, 0.3579], ["Ga", 0.5, 0.0, 0.3579], ["Ga", 0.6667, 0.3333, 0.3579], ["Ga", 0.8333, 0.6667, 0.3579], ["Ga", 0.8333, 0.1667, 0.3579], ["N", 0.1667, 0.6667, 0.3449], ["N", 0.3333, 1.0, 0.3449], ["N", 0.1667, 0.1667, 0.3449], ["N", 0.3333, 0.5, 0.3449], ["N", 0.5, 0.8333, 0.3449], ["N", 0.5, 0.3333, 0.3449], ["N", 0.6667, 0.6667, 0.3449], ["N", 0.8333, 1.0, 0.3449], ["N", 0.6667, 0.1667, 0.3449], ["N", 0.8333, 0.5, 0.3449], ["N", 0.0, 0.8333, 0.3449], ["N", 1.0, 0.3333, 0.3449], ["H", 0.3333, 1.0, 0.3243], ["H", 0.1667, 0.1667, 0.3243], ["H", 0.3333, 0.5, 0.3243], ["H", 0.5, 0.8333, 0.3243], ["H", 0.6667, 0.6667, 0.3243], ["H", 0.6667, 0.1667, 0.3243], ["H", 0.8333, 0.5, 0.3243], ["H", 0.0, 0.8333, 0.3243], ["H", 1.0, 0.3333, 0.3243], ["Ga", 0.0185, 0.5025, 0.0012], ["Ga", 0.1892, 0.8373, 0.9997], ["Ga", 0.9997, 0.9982, 0.9998], ["Ga", 0.1663, 0.333, 0.9971], ["Ga", 0.3359, 0.6765, 0.9945], ["Ga", 0.3314, 0.1672, 0.0016], ["Ga", 0.5034, 0.528, 0.9991], ["Ga", 0.649, 0.8164, 0.0021], ["Ga", 0.5045, 0.0095, 0.0007], ["Ga", 0.6693, 0.3393, 0.0042], ["Ga", 0.8419, 0.6743, 0.0005], ["Ga", 0.8312, 0.1622, 0.999], ["N", 0.1722, 0.6701, 0.0148], ["N", 0.3396, 0.0073, 0.0146], ["N", 0.1637, 0.1679, 0.0138], ["N", 0.3268, 0.5017, 0.0114], ["N", 0.4973, 0.8404, 0.0135], ["N", 0.5021, 0.3455, 0.0099], ["N", 0.6774, 0.6673, 0.0154], ["N", 0.8257, 0.9904, 0.0115], ["N", 0.6721, 0.1748, 0.0135], ["N", 0.8434, 0.5036, 0.0107], ["N", 0.0139, 0.8369, 0.0114], ["N", 0.9981, 0.3257, 0.0125], ["Ga", 0.1688, 0.668, 0.053], ["Ga", 0.3336, 1.0, 0.0532], ["Ga", 0.1656, 0.1674, 0.0525], ["Ga", 0.3309, 0.5004, 0.0512], ["Ga", 0.4979, 0.8331, 0.0524], ["Ga", 0.4989, 0.3353, 0.0522], ["Ga", 0.6677, 0.6664, 0.0538], ["Ga", 0.8323, 0.9983, 0.0519], ["Ga", 0.6673, 0.1661, 0.0531], ["Ga", 0.8365, 0.5019, 0.0525], ["Ga", 0.0033, 0.8348, 0.0518], ["Ga", 0.0004, 0.3315, 0.052], ["N", 0.0, 0.5, 0.0656], ["N", 0.1667, 0.8333, 0.0656], ["N", 0.0, 0.0, 0.0656], ["N", 0.1667, 0.3333, 0.0656], ["N", 0.3333, 0.6667, 0.0656], ["N", 0.3333, 0.1667, 0.0656], ["N", 0.5, 0.5, 0.0656], ["N", 0.6667, 0.8333, 0.0656], ["N", 0.5, 0.0, 0.0656], ["N", 0.6667, 0.3333, 0.0656], ["N", 0.8333, 0.6667, 0.0656], ["N", 0.8333, 0.1667, 0.0656], ["Ga", 0.0, 0.5, 0.1052], ["Ga", 0.1667, 0.8333, 0.1052], ["Ga", 0.0, 0.0, 0.1052], ["Ga", 0.1667, 0.3333, 0.1052], ["Ga", 0.3333, 0.6667, 0.1052], ["Ga", 0.3333, 0.1667, 0.1052], ["Ga", 0.5, 0.5, 0.1052], ["Ga", 0.6667, 0.8333, 0.1052], ["Ga", 0.5, 0.0, 0.1052], ["Ga", 0.6667, 0.3333, 0.1052], ["Ga", 0.8333, 0.6667, 0.1052], ["Ga", 0.8333, 0.1667, 0.1052], ["N", 0.1667, 0.6667, 0.1182], ["N", 0.3333, 1.0, 0.1182], ["N", 0.1667, 0.1667, 0.1182], ["N", 0.3333, 0.5, 0.1182], ["N", 0.5, 0.8333, 0.1182], ["N", 0.5, 0.3333, 0.1182], ["N", 0.6667, 0.6667, 0.1182], ["N", 0.8333, 1.0, 0.1182], ["N", 0.6667, 0.1667, 0.1182], ["N", 0.8333, 0.5, 0.1182], ["N", 0.0, 0.8333, 0.1182], ["N", 1.0, 0.3333, 0.1182], ["Ga", 0.1667, 0.6667, 0.1578], ["Ga", 0.3333, 1.0, 0.1578], ["Ga", 0.1667, 0.1667, 0.1578], ["Ga", 0.3333, 0.5, 0.1578], ["Ga", 0.5, 0.8333, 0.1578], ["Ga", 0.5, 0.3333, 0.1578], ["Ga", 0.6667, 0.6667, 0.1578], ["Ga", 0.8333, 1.0, 0.1578], ["Ga", 0.6667, 0.1667, 0.1578], ["Ga", 0.8333, 0.5, 0.1578], ["Ga", 0.0, 0.8333, 0.1578], ["Ga", 1.0, 0.3333, 0.1578], ["N", 0.0, 0.5, 0.1708], ["N", 0.1667, 0.8333, 0.1708], ["N", 0.0, 0.0, 0.1708], ["N", 0.1667, 0.3333, 0.1708], ["N", 0.3333, 0.6667, 0.1708], ["N", 0.3333, 0.1667, 0.1708], ["N", 0.5, 0.5, 0.1708], ["N", 0.6667, 0.8333, 0.1708], ["N", 0.5, 0.0, 0.1708], ["N", 0.6667, 0.3333, 0.1708], ["N", 0.8333, 0.6667, 0.1708], ["N", 0.8333, 0.1667, 0.1708], ["Ga", 0.0, 0.5, 0.2104], ["Ga", 0.1667, 0.8333, 0.2104], ["Ga", 0.0, 0.0, 0.2104], ["Ga", 0.1667, 0.3333, 0.2104], ["Ga", 0.3333, 0.6667, 0.2104], ["Ga", 0.3333, 0.1667, 0.2104], ["Ga", 0.5, 0.5, 0.2104], ["Ga", 0.6667, 0.8333, 0.2104], ["Ga", 0.5, 0.0, 0.2104], ["Ga", 0.6667, 0.3333, 0.2104], ["Ga", 0.8333, 0.6667, 0.2104], ["Ga", 0.8333, 0.1667, 0.2104], ["N", 0.1667, 0.6667, 0.2234], ["N", 0.3333, 1.0, 0.2234], ["N", 0.1667, 0.1667, 0.2234], ["N", 0.3333, 0.5, 0.2234], ["N", 0.5, 0.8333, 0.2234], ["N", 0.5, 0.3333, 0.2234], ["N", 0.6667, 0.6667, 0.2234], ["N", 0.8333, 1.0, 0.2234], ["N", 0.6667, 0.1667, 0.2234], ["N", 0.8333, 0.5, 0.2234], ["N", 0.0, 0.8333, 0.2234], ["N", 1.0, 0.3333, 0.2234], ["H", 0.3333, 1.0, 0.2441], ["H", 0.1667, 0.1667, 0.2441], ["H", 0.3333, 0.5, 0.2441], ["H", 0.5, 0.8333, 0.2441], ["H", 0.6667, 0.6667, 0.2441], ["H", 0.6667, 0.1667, 0.2441], ["H", 0.8333, 0.5, 0.2441], ["H", 0.0, 0.8333, 0.2441], ["H", 1.0, 0.3333, 0.2441], ["O", 0.3395, 0.0023, 0.6412], ["Si", 0.8477, 0.2468, 0.6724], ["O", 0.3617, 0.5135, 0.8693], ["O", 0.6738, 0.2028, 0.8088], ["O", 0.2943, 0.8056, 0.9691], ["Si", 0.3864, 0.7762, 0.7966], ["Ba", 0.8401, 0.8497, 0.6509], ["O", 0.685, 0.4068, 0.8943], ["O", 0.901, 0.5296, 0.8095], ["O", 0.8095, 0.1382, 0.9626], ["Ba", 0.1347, 0.3283, 0.8953], ["Si", 0.6459, 0.3188, 0.9223], ["Si", 0.3368, 0.1137, 0.9158], ["O", 0.7369, 0.7885, 0.768], ["O", 0.0041, 0.501, 0.7629], ["Si", 0.104, 0.0694, 0.7625], ["Ba", 0.4585, 0.4729, 0.6691], ["O", 0.5536, 0.9438, 0.6199], ["Ba", 0.7172, 0.8704, 0.8204], ["O", 0.5489, 0.6046, 0.8267], ["Si", 0.7478, 0.5666, 0.8843], ["O", 0.1865, 0.828, 0.6034], ["O", 0.3358, 0.1262, 0.8319], ["O", 0.3608, 0.6816, 0.6062], ["O", 0.3092, 0.858, 0.7795], ["O", 0.9896, 0.487, 0.6045], ["O", 0.47, 0.1482, 0.5969], ["O", 0.2172, 0.2712, 0.6948], ["O", 0.4534, 0.3587, 0.7188], ["O", 0.3933, 0.8097, 0.8277], ["Si", 0.4427, 0.2065, 0.8573], ["O", 0.2804, 0.1142, 0.9668], ["O", 0.7191, 0.3948, 0.6084], ["O", 0.3441, 0.1213, 0.8828], ["O", 0.7269, 0.3792, 0.7691], ["O", 0.8794, 0.1165, 0.9129], ["O", 0.0004, 0.6184, 0.9424], ["Si", 0.9259, 0.5166, 0.842], ["O", 0.0887, 0.6018, 0.848], ["Ba", 0.7663, 0.9735, 0.7312], ["Si", 0.3249, 0.2075, 0.8047], ["O", 0.006, 0.1334, 0.7688], ["O", 0.5153, 0.047, 0.9646], ["O", 0.5975, 0.1701, 0.6448], ["Ba", 0.1399, 0.6399, 0.6445], ["O", 0.7266, 0.4378, 0.946], ["Si", 0.4964, 0.5238, 0.8548], ["O", 0.5257, 0.6799, 0.975], ["O", 0.0093, 0.9048, 0.7542], ["O", 0.779, 0.0955, 0.6548], ["Si", 0.4836, 0.777, 0.6798], ["Si", 0.4526, 0.9473, 0.7607], ["O", 0.8737, 0.3712, 0.6499], ["Ba", 0.3418, 0.736, 0.8796], ["Si", 0.0797, 0.5253, 0.9398], ["Si", 0.8812, 0.5139, 0.7763], ["O", 0.325, 0.6234, 0.7844], ["O", 0.9517, 0.0356, 0.6946], ["Ba", 0.1459, 0.8468, 0.822], ["O", 0.4331, 0.2735, 0.644], ["Ba", 0.4976, 0.1532, 0.7037], ["O", 0.7055, 0.5681, 0.6495], ["O", 0.0059, 0.0114, 0.9621], ["Si", 0.4574, 0.1597, 0.6305], ["Si", 0.516, 0.7788, 0.6183], ["O", 0.1769, 0.2894, 0.9605], ["Ba", 0.5087, 0.5327, 0.7741], ["Si", 0.7114, 0.1959, 0.8412], ["Si", 0.1879, 0.9346, 0.6262], ["Si", 0.2916, 0.3042, 0.7253], ["Si", 0.8465, 0.3596, 0.6173], ["O", 0.4848, 0.3673, 0.8549], ["O", 0.5877, 0.7652, 0.7002], ["O", 0.525, 0.7339, 0.6493], ["Si", 0.6149, 0.0345, 0.6476], ["O", 0.2926, 0.3296, 0.8073], ["O", 0.5479, 0.4944, 0.6043], ["O", 0.9625, 0.038, 0.6037], ["O", 0.129, 0.5171, 0.9705], ["O", 0.5734, 0.1806, 0.8569], ["O", 0.2023, 0.0751, 0.6098], ["Ba", 0.7289, 0.8654, 0.9326], ["O", 0.8296, 0.6673, 0.6035], ["O", 0.177, 0.3076, 0.6057], ["O", 0.9575, 0.3675, 0.9314], ["O", 0.5373, 0.886, 0.7791], ["O", 0.8101, 0.2141, 0.6038], ["O", 0.1998, 0.1344, 0.921], ["O", 0.7453, 0.0762, 0.8459], ["O", 0.6968, 0.2068, 0.9216], ["O", 0.5228, 0.94, 0.6731], ["O", 0.0676, 0.8478, 0.6472], ["O", 0.3222, 0.9662, 0.9247], ["Si", 0.0634, 0.1783, 0.6813], ["O", 0.0914, 0.1473, 0.6501], ["Si", 0.848, 0.6035, 0.941], ["O", 0.191, 0.569, 0.9163], ["Si", 0.6076, 0.2437, 0.7841], ["O", 0.8267, 0.6603, 0.9115], ["O", 0.3187, 0.6723, 0.6827], ["O", 0.8498, 0.5901, 0.8589], ["O", 0.9253, 0.8305, 0.8054], ["O", 0.4834, 0.8532, 0.9274], ["Si", 0.4094, 0.9166, 0.9457], ["Ba", 0.0966, 0.3704, 0.794], ["Ba", 0.2264, 0.6236, 0.7336], ["O", 0.4833, 0.2758, 0.7914], ["O", 0.2677, 0.4143, 0.7423], ["O", 0.4799, 0.2475, 0.9266], ["O", 0.2212, 0.148, 0.7389], ["O", 0.5382, 0.1175, 0.7619], ["O", 0.7521, 0.2254, 0.6977], ["O", 0.8245, 0.6938, 0.9636], ["Si", 0.1086, 0.1525, 0.6178], ["O", 0.6474, 0.7898, 0.6026], ["O", 0.0087, 0.292, 0.6795], ["Si", 0.697, 0.536, 0.6181], ["O", 0.8492, 0.3494, 0.8484], ["Si", 0.8362, 0.2033, 0.9324], ["Si", 0.1596, 0.1378, 0.9535], ["Si", 0.882, 0.7928, 0.7742], ["O", 0.2046, 0.073, 0.7882], ["O", 0.8655, 0.6428, 0.7654], ["O", 0.4283, 0.9069, 0.7298], ["O", 0.634, 0.6122, 0.8766]]}, "structure_after_r2scan": {"lattice_angstrom": [[9.567, 5.524, 0.0], [-9.567, 5.524, 0.0], [0.0, 0.0, 49.367]], "sites_fractional": [["Ga", 0.0001, 0.4991, 0.567], ["Ga", 0.1648, 0.8311, 0.5673], ["Ga", 0.995, 0.0027, 0.5682], ["Ga", 0.1704, 0.3323, 0.5689], ["Ga", 0.3346, 0.6693, 0.5686], ["Ga", 0.3395, 0.1622, 0.5698], ["Ga", 0.5064, 0.5033, 0.5689], ["Ga", 0.6672, 0.8325, 0.5668], ["Ga", 0.4977, 0.0115, 0.568], ["Ga", 0.6629, 0.3344, 0.569], ["Ga", 0.8338, 0.6689, 0.5671], ["Ga", 0.8332, 0.1705, 0.5688], ["N", 0.1671, 0.665, 0.5553], ["N", 0.3289, 0.9961, 0.5542], ["N", 0.1712, 0.1651, 0.556], ["N", 0.3369, 0.5023, 0.5567], ["N", 0.4998, 0.8412, 0.5563], ["N", 0.4987, 0.3334, 0.5553], ["N", 0.6676, 0.6681, 0.5537], ["N", 0.8293, 0.0032, 0.555], ["N", 0.6658, 0.1706, 0.5554], ["N", 0.8326, 0.4994, 0.5549], ["N", 0.0001, 0.8374, 0.5557], ["N", 0.0038, 0.3327, 0.5554], ["Ga", 0.1669, 0.6663, 0.5157], ["Ga", 0.3329, 0.0001, 0.5153], ["Ga", 0.168, 0.1665, 0.5164], ["Ga", 0.334, 0.4999, 0.5165], ["Ga", 0.4999, 0.8349, 0.5162], ["Ga", 0.4997, 0.3332, 0.516], ["Ga", 0.6665, 0.6662, 0.5152], ["Ga", 0.8327, 0.0007, 0.5156], ["Ga", 0.6666, 0.1674, 0.5158], ["Ga", 0.8327, 0.4996, 0.5157], ["Ga", 0.9999, 0.8342, 0.5159], ["Ga", 0.0007, 0.3329, 0.516], ["N", 0.0, 0.5, 0.5028], ["N", 0.1667, 0.8333, 0.5028], ["N", 0.0, 0.0, 0.5028], ["N", 0.1667, 0.3333, 0.5028], ["N", 0.3333, 0.6667, 0.5028], ["N", 0.3333, 0.1667, 0.5028], ["N", 0.5, 0.5, 0.5028], ["N", 0.6667, 0.8333, 0.5028], ["N", 0.5, 0.0, 0.5028], ["N", 0.6667, 0.3333, 0.5028], ["N", 0.8333, 0.6667, 0.5028], ["N", 0.8333, 0.1667, 0.5028], ["Ga", 0.0, 0.5, 0.4631], ["Ga", 0.1667, 0.8333, 0.4631], ["Ga", 0.0, 0.0, 0.4631], ["Ga", 0.1667, 0.3333, 0.4631], ["Ga", 0.3333, 0.6667, 0.4631], ["Ga", 0.3333, 0.1667, 0.4631], ["Ga", 0.5, 0.5, 0.4631], ["Ga", 0.6667, 0.8333, 0.4631], ["Ga", 0.5, 0.0, 0.4631], ["Ga", 0.6667, 0.3333, 0.4631], ["Ga", 0.8333, 0.6667, 0.4631], ["Ga", 0.8333, 0.1667, 0.4631], ["N", 0.1667, 0.6667, 0.4502], ["N", 0.3333, 1.0, 0.4502], ["N", 0.1667, 0.1667, 0.4502], ["N", 0.3333, 0.5, 0.4502], ["N", 0.5, 0.8333, 0.4502], ["N", 0.5, 0.3333, 0.4502], ["N", 0.6667, 0.6667, 0.4502], ["N", 0.8333, 1.0, 0.4502], ["N", 0.6667, 0.1667, 0.4502], ["N", 0.8333, 0.5, 0.4502], ["N", 0.0, 0.8333, 0.4502], ["N", 1.0, 0.3333, 0.4502], ["Ga", 0.1667, 0.6667, 0.4105], ["Ga", 0.3333, 1.0, 0.4105], ["Ga", 0.1667, 0.1667, 0.4105], ["Ga", 0.3333, 0.5, 0.4105], ["Ga", 0.5, 0.8333, 0.4105], ["Ga", 0.5, 0.3333, 0.4105], ["Ga", 0.6667, 0.6667, 0.4105], ["Ga", 0.8333, 1.0, 0.4105], ["Ga", 0.6667, 0.1667, 0.4105], ["Ga", 0.8333, 0.5, 0.4105], ["Ga", 0.0, 0.8333, 0.4105], ["Ga", 1.0, 0.3333, 0.4105], ["N", 0.0, 0.5, 0.3976], ["N", 0.1667, 0.8333, 0.3976], ["N", 0.0, 0.0, 0.3976], ["N", 0.1667, 0.3333, 0.3976], ["N", 0.3333, 0.6667, 0.3976], ["N", 0.3333, 0.1667, 0.3976], ["N", 0.5, 0.5, 0.3976], ["N", 0.6667, 0.8333, 0.3976], ["N", 0.5, 0.0, 0.3976], ["N", 0.6667, 0.3333, 0.3976], ["N", 0.8333, 0.6667, 0.3976], ["N", 0.8333, 0.1667, 0.3976], ["Ga", 0.0, 0.5, 0.3579], ["Ga", 0.1667, 0.8333, 0.3579], ["Ga", 0.0, 0.0, 0.3579], ["Ga", 0.1667, 0.3333, 0.3579], ["Ga", 0.3333, 0.6667, 0.3579], ["Ga", 0.3333, 0.1667, 0.3579], ["Ga", 0.5, 0.5, 0.3579], ["Ga", 0.6667, 0.8333, 0.3579], ["Ga", 0.5, 0.0, 0.3579], ["Ga", 0.6667, 0.3333, 0.3579], ["Ga", 0.8333, 0.6667, 0.3579], ["Ga", 0.8333, 0.1667, 0.3579], ["N", 0.1667, 0.6667, 0.3449], ["N", 0.3333, 1.0, 0.3449], ["N", 0.1667, 0.1667, 0.3449], ["N", 0.3333, 0.5, 0.3449], ["N", 0.5, 0.8333, 0.3449], ["N", 0.5, 0.3333, 0.3449], ["N", 0.6667, 0.6667, 0.3449], ["N", 0.8333, 1.0, 0.3449], ["N", 0.6667, 0.1667, 0.3449], ["N", 0.8333, 0.5, 0.3449], ["N", 0.0, 0.8333, 0.3449], ["N", 1.0, 0.3333, 0.3449], ["H", 0.3333, 1.0, 0.3243], ["H", 0.1667, 0.1667, 0.3243], ["H", 0.3333, 0.5, 0.3243], ["H", 0.5, 0.8333, 0.3243], ["H", 0.6667, 0.6667, 0.3243], ["H", 0.6667, 0.1667, 0.3243], ["H", 0.8333, 0.5, 0.3243], ["H", 0.0, 0.8333, 0.3243], ["H", 1.0, 0.3333, 0.3243], ["Ga", 0.0133, 0.4978, 0.0014], ["Ga", 0.1856, 0.8345, 0.9999], ["Ga", 0.9978, 0.9966, 0.0002], ["Ga", 0.1645, 0.3315, 0.9967], ["Ga", 0.3323, 0.6773, 0.9962], ["Ga", 0.3292, 0.1643, 0.0017], ["Ga", 0.5054, 0.5284, 0.9985], ["Ga", 0.6509, 0.8155, 0.0018], ["Ga", 0.5035, 0.0066, 0.0005], ["Ga", 0.6678, 0.3377, 0.0035], ["Ga", 0.8402, 0.6715, 0.001], ["Ga", 0.8301, 0.1604, 0.9993], ["N", 0.168, 0.6663, 0.015], ["N", 0.3386, 0.0042, 0.0145], ["N", 0.163, 0.1671, 0.0139], ["N", 0.3274, 0.5027, 0.0106], ["N", 0.4972, 0.8376, 0.0136], ["N", 0.5004, 0.3437, 0.0097], ["N", 0.6769, 0.6656, 0.0159], ["N", 0.825, 0.9893, 0.012], ["N", 0.67, 0.1728, 0.0133], ["N", 0.8413, 0.5009, 0.0112], ["N", 0.012, 0.8351, 0.0116], ["N", 0.9971, 0.3231, 0.0129], ["Ga", 0.1679, 0.6674, 0.0532], ["Ga", 0.3336, 0.9997, 0.0531], ["Ga", 0.1654, 0.1674, 0.0525], ["Ga", 0.331, 0.5004, 0.051], ["Ga", 0.4983, 0.8331, 0.0525], ["Ga", 0.4989, 0.3355, 0.052], ["Ga", 0.6676, 0.6664, 0.0539], ["Ga", 0.832, 0.9981, 0.052], ["Ga", 0.6671, 0.1662, 0.0529], ["Ga", 0.8358, 0.5013, 0.0525], ["Ga", 0.0029, 0.8344, 0.0519], ["Ga", 0.0002, 0.331, 0.0522], ["N", 0.0, 0.5, 0.0656], ["N", 0.1667, 0.8333, 0.0656], ["N", 0.0, 0.0, 0.0656], ["N", 0.1667, 0.3333, 0.0656], ["N", 0.3333, 0.6667, 0.0656], ["N", 0.3333, 0.1667, 0.0656], ["N", 0.5, 0.5, 0.0656], ["N", 0.6667, 0.8333, 0.0656], ["N", 0.5, 0.0, 0.0656], ["N", 0.6667, 0.3333, 0.0656], ["N", 0.8333, 0.6667, 0.0656], ["N", 0.8333, 0.1667, 0.0656], ["Ga", 0.0, 0.5, 0.1052], ["Ga", 0.1667, 0.8333, 0.1052], ["Ga", 0.0, 0.0, 0.1052], ["Ga", 0.1667, 0.3333, 0.1052], ["Ga", 0.3333, 0.6667, 0.1052], ["Ga", 0.3333, 0.1667, 0.1052], ["Ga", 0.5, 0.5, 0.1052], ["Ga", 0.6667, 0.8333, 0.1052], ["Ga", 0.5, 0.0, 0.1052], ["Ga", 0.6667, 0.3333, 0.1052], ["Ga", 0.8333, 0.6667, 0.1052], ["Ga", 0.8333, 0.1667, 0.1052], ["N", 0.1667, 0.6667, 0.1182], ["N", 0.3333, 1.0, 0.1182], ["N", 0.1667, 0.1667, 0.1182], ["N", 0.3333, 0.5, 0.1182], ["N", 0.5, 0.8333, 0.1182], ["N", 0.5, 0.3333, 0.1182], ["N", 0.6667, 0.6667, 0.1182], ["N", 0.8333, 1.0, 0.1182], ["N", 0.6667, 0.1667, 0.1182], ["N", 0.8333, 0.5, 0.1182], ["N", 0.0, 0.8333, 0.1182], ["N", 1.0, 0.3333, 0.1182], ["Ga", 0.1667, 0.6667, 0.1578], ["Ga", 0.3333, 1.0, 0.1578], ["Ga", 0.1667, 0.1667, 0.1578], ["Ga", 0.3333, 0.5, 0.1578], ["Ga", 0.5, 0.8333, 0.1578], ["Ga", 0.5, 0.3333, 0.1578], ["Ga", 0.6667, 0.6667, 0.1578], ["Ga", 0.8333, 1.0, 0.1578], ["Ga", 0.6667, 0.1667, 0.1578], ["Ga", 0.8333, 0.5, 0.1578], ["Ga", 0.0, 0.8333, 0.1578], ["Ga", 1.0, 0.3333, 0.1578], ["N", 0.0, 0.5, 0.1708], ["N", 0.1667, 0.8333, 0.1708], ["N", 0.0, 0.0, 0.1708], ["N", 0.1667, 0.3333, 0.1708], ["N", 0.3333, 0.6667, 0.1708], ["N", 0.3333, 0.1667, 0.1708], ["N", 0.5, 0.5, 0.1708], ["N", 0.6667, 0.8333, 0.1708], ["N", 0.5, 0.0, 0.1708], ["N", 0.6667, 0.3333, 0.1708], ["N", 0.8333, 0.6667, 0.1708], ["N", 0.8333, 0.1667, 0.1708], ["Ga", 0.0, 0.5, 0.2104], ["Ga", 0.1667, 0.8333, 0.2104], ["Ga", 0.0, 0.0, 0.2104], ["Ga", 0.1667, 0.3333, 0.2104], ["Ga", 0.3333, 0.6667, 0.2104], ["Ga", 0.3333, 0.1667, 0.2104], ["Ga", 0.5, 0.5, 0.2104], ["Ga", 0.6667, 0.8333, 0.2104], ["Ga", 0.5, 0.0, 0.2104], ["Ga", 0.6667, 0.3333, 0.2104], ["Ga", 0.8333, 0.6667, 0.2104], ["Ga", 0.8333, 0.1667, 0.2104], ["N", 0.1667, 0.6667, 0.2234], ["N", 0.3333, 1.0, 0.2234], ["N", 0.1667, 0.1667, 0.2234], ["N", 0.3333, 0.5, 0.2234], ["N", 0.5, 0.8333, 0.2234], ["N", 0.5, 0.3333, 0.2234], ["N", 0.6667, 0.6667, 0.2234], ["N", 0.8333, 1.0, 0.2234], ["N", 0.6667, 0.1667, 0.2234], ["N", 0.8333, 0.5, 0.2234], ["N", 0.0, 0.8333, 0.2234], ["N", 1.0, 0.3333, 0.2234], ["H", 0.3333, 1.0, 0.2441], ["H", 0.1667, 0.1667, 0.2441], ["H", 0.3333, 0.5, 0.2441], ["H", 0.5, 0.8333, 0.2441], ["H", 0.6667, 0.6667, 0.2441], ["H", 0.6667, 0.1667, 0.2441], ["H", 0.8333, 0.5, 0.2441], ["H", 0.0, 0.8333, 0.2441], ["H", 1.0, 0.3333, 0.2441], ["O", 0.336, 0.0015, 0.6422], ["Si", 0.8448, 0.2479, 0.6726], ["O", 0.3422, 0.4923, 0.8686], ["O", 0.6751, 0.2041, 0.8086], ["O", 0.2871, 0.7932, 0.9695], ["Si", 0.3823, 0.7712, 0.7969], ["Ba", 0.8378, 0.8483, 0.6511], ["O", 0.6719, 0.3922, 0.895], ["O", 0.891, 0.5268, 0.8106], ["O", 0.8038, 0.1341, 0.9632], ["Ba", 0.1232, 0.3086, 0.8965], ["Si", 0.6357, 0.3047, 0.923], ["Si", 0.3294, 0.1019, 0.9165], ["O", 0.7258, 0.7703, 0.7683], ["O", 0.9939, 0.4841, 0.7652], ["Si", 0.0944, 0.0672, 0.7635], ["Ba", 0.4655, 0.4738, 0.6712], ["O", 0.5496, 0.9421, 0.6206], ["Ba", 0.7113, 0.8601, 0.8207], ["O", 0.5386, 0.5941, 0.8277], ["Si", 0.7289, 0.5512, 0.8851], ["O", 0.185, 0.828, 0.6039], ["O", 0.3235, 0.1132, 0.8328], ["O", 0.3586, 0.6814, 0.6062], ["O", 0.3091, 0.8538, 0.7789], ["O", 0.9902, 0.4877, 0.6045], ["O", 0.4654, 0.1483, 0.5976], ["O", 0.2144, 0.27, 0.6952], ["O", 0.4482, 0.3499, 0.7201], ["O", 0.3814, 0.802, 0.828], ["Si", 0.4355, 0.1948, 0.8576], ["O", 0.2728, 0.1039, 0.9674], ["O", 0.7191, 0.3942, 0.6084], ["O", 0.3413, 0.1117, 0.8836], ["O", 0.7152, 0.3839, 0.7702], ["O", 0.863, 0.0954, 0.9135], ["O", 0.99, 0.6043, 0.9393], ["Si", 0.9132, 0.512, 0.8431], ["O", 0.0751, 0.6002, 0.8499], ["Ba", 0.7625, 0.9638, 0.7318], ["Si", 0.3144, 0.1944, 0.8055], ["O", 0.9997, 0.133, 0.7711], ["O", 0.509, 0.032, 0.9642], ["O", 0.5924, 0.1686, 0.6454], ["Ba", 0.1397, 0.6391, 0.645], ["O", 0.7185, 0.4234, 0.9468], ["Si", 0.4814, 0.5083, 0.8552], ["O", 0.5395, 0.6827, 0.9741], ["O", 0.9942, 0.9058, 0.7537], ["O", 0.7757, 0.0963, 0.6552], ["Si", 0.4822, 0.775, 0.6804], ["Si", 0.4562, 0.9428, 0.761], ["O", 0.8727, 0.3711, 0.6497], ["Ba", 0.324, 0.7172, 0.8795], ["Si", 0.0658, 0.5079, 0.9388], ["Si", 0.8758, 0.5089, 0.7774], ["O", 0.3206, 0.6181, 0.7849], ["O", 0.9496, 0.0349, 0.6954], ["Ba", 0.1391, 0.8348, 0.8214], ["O", 0.4279, 0.2728, 0.6444], ["Ba", 0.4928, 0.1465, 0.7039], ["O", 0.7062, 0.5642, 0.6498], ["O", 0.9994, 0.0041, 0.9626], ["Si", 0.4529, 0.1593, 0.6311], ["Si", 0.5131, 0.7777, 0.6187], ["O", 0.1731, 0.2817, 0.9605], ["Ba", 0.4986, 0.5188, 0.7752], ["Si", 0.7077, 0.1914, 0.8409], ["Si", 0.185, 0.9328, 0.627], ["Si", 0.2863, 0.2994, 0.7258], ["Si", 0.847, 0.3599, 0.6171], ["O", 0.4787, 0.3558, 0.8549], ["O", 0.5901, 0.762, 0.6997], ["O", 0.5186, 0.7299, 0.6496], ["Si", 0.6113, 0.034, 0.6481], ["O", 0.2843, 0.3178, 0.8086], ["O", 0.548, 0.4943, 0.6044], ["O", 0.9588, 0.0341, 0.604], ["O", 0.1075, 0.5009, 0.97], ["O", 0.5655, 0.1681, 0.8561], ["O", 0.1974, 0.0722, 0.6108], ["Ba", 0.7089, 0.8405, 0.9315], ["O", 0.8285, 0.667, 0.6038], ["O", 0.1713, 0.3039, 0.6058], ["O", 0.9457, 0.3509, 0.9295], ["O", 0.537, 0.8822, 0.7809], ["O", 0.8105, 0.2141, 0.6038], ["O", 0.1915, 0.1214, 0.9215], ["O", 0.7474, 0.075, 0.8449], ["O", 0.6839, 0.1908, 0.9216], ["O", 0.5214, 0.9383, 0.6738], ["O", 0.0652, 0.8446, 0.648], ["O", 0.3116, 0.9533, 0.9255], ["Si", 0.0599, 0.1775, 0.6818], ["O", 0.0849, 0.1455, 0.6505], ["Si", 0.8383, 0.5897, 0.9409], ["O", 0.1834, 0.5503, 0.9167], ["Si", 0.6028, 0.24, 0.7843], ["O", 0.8074, 0.6455, 0.9123], ["O", 0.3175, 0.6718, 0.6841], ["O", 0.8308, 0.5799, 0.8597], ["O", 0.9198, 0.8269, 0.8053], ["O", 0.4694, 0.8361, 0.9268], ["Si", 0.4, 0.902, 0.9456], ["Ba", 0.0903, 0.3648, 0.7969], ["Ba", 0.2167, 0.612, 0.7343], ["O", 0.4715, 0.2598, 0.7921], ["O", 0.2651, 0.4107, 0.743], ["O", 0.4703, 0.2359, 0.9281], ["O", 0.2105, 0.1441, 0.7397], ["O", 0.5414, 0.1136, 0.7621], ["O", 0.7493, 0.2315, 0.6975], ["O", 0.8219, 0.6813, 0.9641], ["Si", 0.104, 0.1494, 0.6183], ["O", 0.6454, 0.7901, 0.6031], ["O", 0.005, 0.2912, 0.6802], ["Si", 0.6963, 0.5344, 0.6183], ["O", 0.8407, 0.3453, 0.8494], ["Si", 0.8236, 0.1872, 0.9323], ["Si", 0.1532, 0.1284, 0.9539], ["Si", 0.8764, 0.7865, 0.7741], ["O", 0.194, 0.0626, 0.7885], ["O", 0.8819, 0.647, 0.7653], ["O", 0.4386, 0.9012, 0.7303], ["O", 0.6127, 0.5949, 0.8784]]}, "definitions": "The barrier for holes is the channel's valence edge less the insulator's, and that for electrons is the insulator's conduction edge less the channel's. By our own rule, the glass's valence edge passes over one filled level for every 20 anions, which in oxides usually puts it 0.2 to 0.7 eV under the highest, and with nitrogen can put it further. Its conduction edge passes over up to as many empty levels that are spread over fewer than ten atoms.", "run_times": ["r²SCAN and HSE06 on the channel's crystal (4 atoms): 11 s on 16 vCPUs (Intel Xeon).", "melt, quench and vibrations of the glass with PET-MAD, 6 runs (108 atoms): 2,152 to 2,339 s each on 4 vCPUs (AMD EPYC).", "r²SCAN relaxation of the glass in the DFT code, 6 runs (108 atoms): 234 to 599 s each on 16 vCPUs (AMD EPYC).", "levels of the glass in the DFT code, once with HSE06 and twice with dielectric-dependent PBE0, 6 runs (108 atoms): 282 to 669 s each on 16 vCPUs (AMD EPYC, Intel Xeon).", "melt and quench of the insulator on the channel with PET-MAD, 10 runs (293 atoms): 601 to 5,399 s each on 16 vCPUs (AMD EPYC, Intel Xeon).", "r²SCAN relaxation of the stack in the DFT code, 10 runs (383 atoms): 411 to 1,844 s each on 16 vCPUs (AMD EPYC, Intel Xeon)."]}